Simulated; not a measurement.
{"what": "the Si 2p XPS line at a defect", "defect": "interstitial H", "place": "8.2 Å into the Si₀.₇₅Ge₀.₂₅ from interface 1, the (001) interface of Si₀.₇₅Ge₀.₂₅ under Si", "stack": "Si on Si₀.₇₅Ge₀.₂₅(001)", "series": ["XPS lines: interstitial H beside site 66 in a stack of Si₀.₇₅Ge₀.₂₅ on Si(001), and in stacks of the same bonding, by the lattice in the plane", "XPS lines: interstitial H in a stack of Si on Si₀.₇₅Ge₀.₂₅(001), by its depth at interface 1, the (001) interface of Si₀.₇₅Ge₀.₂₅ under Si"], "model": "The clean cell has 240 atoms and is 12.3 × 12.3 Å in the plane. It repeats 16 Å of Si₀.₇₅Ge₀.₂₅ and 16 Å of Si, with no vacuum. The cell is a coherent (001) superlattice of 16 Å of Si₀.₇₅Ge₀.₂₅ and 16 Å of Si, with Si₀.₇₅Ge₀.₂₅'s r²SCAN lattice constant in the plane (a = 5.495 Å). The Si is stretched by 0.9%. The alloy is quasi-random, with nearly its mean composition in each plane, and its band edges are those of a small cell that was chosen to match larger random ones'. It was built from the ideal lattices, and r²SCAN relaxed its atoms and, with the alloy ordered, its period.", "method": "XPS binding energies by ΔSCF in VASP 6.6.1, with plane waves to 420 eV and PAW potentials, in the screened hybrid HSE06, the meta-GGA r²SCAN and the GGA PBEsol, each self-consistent. A binding energy is the total energy with one core electron taken from one atom, less the ground state's, with the atoms held. The valence electrons relax about the hole. The hole is spherical and has no spin, and the other core electrons are frozen, so there are no multiplets, spin–orbit splittings, satellites or widths. The structures were relaxed beforehand in our DFT code's HSE06. The runs have the one k-point (¼, ¼, ¼). The electron leaves the cell, and the hole's periodic images are removed by this study's own solution of Komsa and Pasquarello's model, with the layers' calculated optical permittivities. That leaves a lone hole at its nearest interface, with the thick layer on each side going on for ever, and with any layer of under 8.5 Å between them as it is. No layer has free carriers. The defect has the lowest form that a search found near its site, from starts that were built by rule or proposed by learned potentials. It's named as it was built, and its bonds show what it became. Only a few of the added and near atoms have a hole. Most near ones were picked for a bond to an added atom or for the largest change of their potential in our DFT code, so they aren't typical. Each charge has the spin that a search for lower electronic states found in our DFT code, and keeps it with the hole. Of the charges that stayed at the defect, those given are up to three that HSE06 has lowest as the Fermi level crosses the gap of Si₀.₇₅Ge₀.₂₅, with the one at its top, and the neutral one of a bare O vacancy. None under −4 was tried, and those over +4 only for some impurities and added protons. The defect's own images are removed by that model too, with static permittivities, and its cell is lined up with the clean stack at the far atoms. The PAW files are Ge_d_GW, H and Si_GW. VASP's warning from BRMIX comes once, as a charged cell's run starts from neutral atoms' densities, and is harmless there. Where mixing didn't settle, a run went on by direct minimisation, and any error from FEXCP is that first try's.", "known_errors": "Against measurements, this study's HSE06 values (r²SCAN's at metals) were off on average by 0.32 eV (28.4%) in 55 shifts of atoms at interfaces or defects (with the right sign in 50 of the 51 of 0.3 eV or more), 0.33 eV (12.1%) in 16 shifts between layers (with the right sign in 16 of the 16 of 0.3 eV or more) and 0.42 eV (42% of a typical shift of 1 eV) in 38 lines counted from another element's or from a metal's Fermi level. Our marks are 25% with nine right signs in ten for each of the first two groups, and 0.5 eV for the third. By those, the first misses. Without GeO₂'s values, whose miss led us to change Ge's PAW file, the first group was 0.29 eV (26.6%) off, and the first misses. 49 more measured values have no calculated one. A measured peak's assignment to a bonding is itself often inferred, and some were measured on another shell, as Ga's and Ge's 3d. Of the shifts in the first two groups, Si's 36 were 0.20 eV (10.8%) off. As a test of the frozen core, HSE06's shifts between gas molecules were set against all-electron ΔSCF in PySCF: Si 2p was, on average over 5 shifts, 0.26 eV (12%) too large. In r²SCAN, a cell of twice the area moved six shifts in three clean stacks by up to 0.04 eV (4% of a shift of 1 eV), and a 4 × 4 mesh of k-points by up to 0.01. A shift between two layers includes this model's interface dipole. Its error can only be judged from the band offsets, which have the functional's own error too. Over this study's defects the size checks average 0.02, 0.03 and 0.07 eV at charges 0, ±1 and ±2 (about 9, 3 and 6% of the initial-state changes), though far-reaching forms have none. At ±3 and ±4, where few have one, the correction for the defect's images averages 0.4 eV (25%). No higher charge has one, so those are the least sure. ", "notes": ["No value is given where the hole pulls an empty level under the filled ones, and draws electrons into it, which sudden photoemission need not do. That is so in HSE06, r²SCAN and PBEsol for Si66 in charge +1 and Si56 in charge +1."], "conventions": "A shift is positive where the binding energy is higher, and counts from a layer's mean line in the clean stack: Si 2p from that of the Si₀.₇₅Ge₀.₂₅. A mean line is that of the layer's regular inner atoms, with their mean initial state and the mean screening of up to three of them. A shift's initial-state part is that of the core's Kohn–Sham level in the ground state, and its final-state part is the rest, which comes from how the hole is screened. Each binding energy is calculated as a difference from the same line in a gas, and put on an absolute scale by the measured Si 2p at 107.3 eV in SiH₄ (as given in Ozaki, arXiv:1607.05544, 2016). A shift uses no measured value. The valence edge of Si₀.₇₅Ge₀.₂₅ is its bulk's, at the layer's middle in the clean stack, in each functional's own bands, and a crystal's includes spin–orbit coupling. Its distance from this cell's last filled level is our DFT code's, with r²SCAN's for PBEsol. A measurement from the Fermi level is higher by that level's height over the edge. An IAO charge is an atom's charge in our DFT code's intrinsic atomic orbitals, in HSE06, without the hole. Atoms keep their numbers in the clean stack. A depth counts from the plane that divides two layers, which an interface's own atoms can lie on either side of. Interface 1 is the (001) interface of Si₀.₇₅Ge₀.₂₅ under Si. Interface 2 is the (001) interface of Si under Si₀.₇₅Ge₀.₂₅. Added atoms follow the last. A change is an atom's binding energy with the defect, less its own in the clean stack. Places in Å count from the defect's centre, with z across the layers. A size check is what a cell of twice the area, relaxed again, would add to a line's initial-state part, going by the potential at that atom in our DFT code's HSE06. The values don't include it.", "mean_lines_of_the_clean_stack": [{"line": "Si 2p", "layer": "Si₀.₇₅Ge₀.₂₅", "inner_atoms": 60, "of_which_a_hole_counts_in_the_mean": 1, "shift_eV": "the zero", "Si 2p binding energy from the valence edge of Si₀.₇₅Ge₀.₂₅, eV": {"HSE06": 99.35, "r²SCAN": 99.48, "PBEsol": 99.8}, "standard_deviation_of_their_initial_state_shifts_in_PBEsol_eV": 0.05, "slope_of_the_layer's_initial_state_shifts_along_z_in_PBEsol_eV_per_nm": 0.0, "part of the line that is screening by the other layers, in the continuum model, eV": 0.0}, {"line": "Si 2p", "layer": "Si", "inner_atoms": 80, "of_which_a_hole_counts_in_the_mean": 1, "shift_eV": {"HSE06": 0.0, "r²SCAN": 0.0, "PBEsol": 0.0}, "Si 2p binding energy from the valence edge of Si₀.₇₅Ge₀.₂₅, eV": {"HSE06": 99.36, "r²SCAN": 99.48, "PBEsol": 99.8}, "standard_deviation_of_their_initial_state_shifts_in_PBEsol_eV": 0.0, "slope_of_the_layer's_initial_state_shifts_along_z_in_PBEsol_eV_per_nm": 0.0, "part of the line that is screening by the other layers, in the continuum model, eV": 0.0}], "the_same_atoms_in_the_clean_stack": [{"atom": "Si66", "place": "7.6 Å into the Si₀.₇₅Ge₀.₂₅ from interface 1", "bonds_angstrom": {"Si54": 2.36, "Si77": 2.363, "Si56": 2.367, "Ge73": 2.397}, "iao_charge": 0.02, "Si 2p shift, eV": {"HSE06": 0.0, "r²SCAN": 0.0, "PBEsol": 0.01}, "parts_of_PBEsol's_shift_eV": {"initial_state": 0.01, "final_state": 0.0}}, {"atom": "Si62", "place": "7.6 Å into the Si₀.₇₅Ge₀.₂₅ from interface 1", "bonds_angstrom": {"Si57": 2.362, "Si77": 2.363, "Si52": 2.363, "Ge72": 2.399}, "iao_charge": 0.02, "Si 2p shift, eV": {"HSE06": 0.01, "r²SCAN": 0.01, "PBEsol": 0.01}, "parts_of_PBEsol's_shift_eV": {"initial_state": 0.01, "final_state": 0.0}}, {"atom": "Si56", "place": "7.6 Å into the Si₀.₇₅Ge₀.₂₅ from interface 2", "bonds_angstrom": {"Si41": 2.354, "Si61": 2.365, "Si46": 2.367, "Si66": 2.367}, "iao_charge": 0.0, "Si 2p shift, eV": {"HSE06": -0.01, "r²SCAN": -0.02, "PBEsol": -0.02}, "parts_of_PBEsol's_shift_eV": {"initial_state": -0.05, "final_state": 0.03}}], "with_the_defect": [{"charge": "+1", "net_spin_moment_mu_B": 0, "Fermi levels at which our DFT code's HSE06 has it lowest of the charges that stayed at the defect, in eV over the valence edge of Si₀.₇₅Ge₀.₂₅ where that layer comes nearest, in a gap of 1.01 eV": [0.0, 0.53], "place": "8.2 Å into the Si₀.₇₅Ge₀.₂₅ from interface 1", "new_bonds_angstrom": {"Si56–H241": 1.6, "Si66–H241": 1.6}, "broken_bonds_angstrom": {"Si56–Si66": 3.19}, "atoms_with_a_hole": [{"atom": "Si66", "which": "bonded to the added H", "place": "7.3 Å into the Si₀.₇₅Ge₀.₂₅ from interface 1", "bonds_angstrom": {"H241": 1.597, "Si54": 2.338, "Si77": 2.34, "Ge73": 2.377}, "iao_charge": 0.24, "size_check_eV": 0.0}, {"atom": "Si62", "which": "4.1 Å from the defect's centre", "place": "7.6 Å into the Si₀.₇₅Ge₀.₂₅ from interface 1", "bonds_angstrom": {"Si57": 2.356, "Si77": 2.363, "Si52": 2.364, "Ge72": 2.4}, "iao_charge": 0.02, "Si 2p shift, eV": {"HSE06": 0.29, "r²SCAN": 0.28, "PBEsol": 0.24}, "parts_of_PBEsol's_shift_eV": {"initial_state": 0.25, "final_state": -0.01}, "change_eV": {"HSE06": 0.29, "r²SCAN": 0.27, "PBEsol": 0.23}, "parts_of_PBEsol's_change_eV": {"initial_state": 0.25, "final_state": -0.02}, "size_check_eV": 0.0}, {"atom": "Si56", "which": "bonded to the added H", "place": "7.3 Å into the Si₀.₇₅Ge₀.₂₅ from interface 2", "bonds_angstrom": {"H241": 1.599, "Si41": 2.331, "Si61": 2.343, "Si46": 2.347}, "iao_charge": 0.22, "size_check_eV": 0.0}], "near_atoms_angstrom": {"H241": [0.0, 0.0, 0.0], "Si66": [1.2, 0.55, 0.89], "Si56": [-1.27, -0.3, -0.93], "Ge73": [1.59, -1.45, 2.12], "Si46": [-0.36, -2.07, -2.18], "Si61": [-2.88, -0.82, 0.69], "Si54": [2.81, 1.06, -0.72], "Si41": [-1.62, 1.7, -2.08], "Si77": [0.27, 2.31, 2.11], "Ge53": [0.27, -3.85, -0.71], "Si63": [2.13, -3.27, 0.67], "Si43": [3.31, -0.8, -2.09], "Ge86": [-0.39, -2.03, 3.44], "Si76": [-2.24, -2.64, 2.04], "Si33": [1.5, -1.42, -3.48], "Si71": [-3.37, 1.06, 2.03], "Ge37": [0.28, 2.22, -3.44], "Si62": [-0.33, 4.07, 0.66]}, "PBEsol's initial-state changes of the near atoms' lines, with no hole, eV": {"Si66 2p": 0.83, "Si56 2p": 0.85, "Ge73 2p": 0.32, "Si46 2p": 0.3, "Si61 2p": 0.31, "Si54 2p": 0.31, "Si41 2p": 0.31, "Si77 2p": 0.32, "Ge53 2p": 0.24, "Si63 2p": 0.26, "Si43 2p": 0.26, "Ge86 2p": 0.26, "Si76 2p": 0.26, "Si33 2p": 0.26, "Si71 2p": 0.25, "Ge37 2p": 0.25}}, {"charge": "−1", "net_spin_moment_mu_B": 0, "Fermi levels at which our DFT code's HSE06 has it lowest of the charges that stayed at the defect, in eV over the valence edge of Si₀.₇₅Ge₀.₂₅ where that layer comes nearest, in a gap of 1.01 eV": [0.53, 1.01], "place": "7.7 Å into the Si₀.₇₅Ge₀.₂₅ from interface 2", "new_bonds_angstrom": {"Si62–H241": 1.67}, "atoms_with_a_hole": [{"atom": "Si66", "which": "2.4 Å from the defect's centre", "place": "7.6 Å into the Si₀.₇₅Ge₀.₂₅ from interface 1", "bonds_angstrom": {"Si77": 2.355, "Si54": 2.357, "Si56": 2.365, "Ge73": 2.4}, "iao_charge": 0.05, "Si 2p shift, eV": {"HSE06": -0.33, "r²SCAN": -0.32, "PBEsol": -0.27}, "parts_of_PBEsol's_shift_eV": {"initial_state": -0.27, "final_state": 0.0}, "change_eV": {"HSE06": -0.33, "r²SCAN": -0.32, "PBEsol": -0.28}, "parts_of_PBEsol's_change_eV": {"initial_state": -0.28, "final_state": 0.0}, "size_check_eV": 0.01}, {"atom": "Si62", "which": "bonded to the added H", "place": "7.8 Å into the Si₀.₇₅Ge₀.₂₅ from interface 1", "bonds_angstrom": {"H241": 1.668, "Si57": 2.339, "Si52": 2.343, "Si77": 2.344, "Ge72": 2.589}, "iao_charge": 0.09, "Si 2p shift, eV": {"HSE06": -0.42, "r²SCAN": -0.42, "PBEsol": -0.38}, "parts_of_PBEsol's_shift_eV": {"initial_state": -0.42, "final_state": 0.04}, "change_eV": {"HSE06": -0.43, "r²SCAN": -0.43, "PBEsol": -0.39}, "parts_of_PBEsol's_change_eV": {"initial_state": -0.43, "final_state": 0.04}, "size_check_eV": 0.0}, {"atom": "Si56", "which": "2.9 Å from the defect's centre", "place": "7.6 Å into the Si₀.₇₅Ge₀.₂₅ from interface 2", "bonds_angstrom": {"Si41": 2.353, "Si61": 2.362, "Si66": 2.365, "Si46": 2.366}, "iao_charge": 0.01, "Si 2p shift, eV": {"HSE06": -0.3, "r²SCAN": -0.29, "PBEsol": -0.25}, "parts_of_PBEsol's_shift_eV": {"initial_state": -0.28, "final_state": 0.03}, "change_eV": {"HSE06": -0.29, "r²SCAN": -0.28, "PBEsol": -0.23}, "parts_of_PBEsol's_change_eV": {"initial_state": -0.23, "final_state": 0.0}, "size_check_eV": 0.01}], "near_atoms_angstrom": {"H241": [0.0, 0.0, 0.0], "Si62": [-0.42, 1.3, 0.96], "Si66": [0.7, -2.0, 1.18], "Si41": [-1.76, -0.79, -1.49], "Si47": [1.95, 0.42, -1.52], "Si77": [0.11, -0.25, 2.64], "Si57": [1.37, 2.26, -0.2], "Si52": [-2.44, 1.05, -0.2], "Si56": [-1.13, -2.64, -0.17], "Ge37": [0.09, -0.22, -2.89], "Si54": [2.54, -1.41, -0.17], "Ge72": [-1.07, 3.29, 2.48], "Si81": [-1.75, -0.81, 3.97], "Si69": [-4.22, 0.43, 1.2], "Si67": [3.18, 2.84, 1.18], "Si87": [1.94, 0.41, 3.96], "Si50": [-3.0, 2.88, -1.57]}, "PBEsol's initial-state changes of the near atoms' lines, with no hole, eV": {"Si62 2p": -0.43, "Si66 2p": -0.28, "Si41 2p": -0.26, "Si47 2p": -0.27, "Si77 2p": -0.39, "Si57 2p": -0.36, "Si52 2p": -0.37, "Si56 2p": -0.23, "Ge37 2p": -0.21, "Si54 2p": -0.22, "Ge72 2p": -0.56, "Si81 2p": -0.22, "Si69 2p": -0.2, "Si67 2p": -0.21, "Si87 2p": -0.22, "Si50 2p": -0.21}}], "agreement_of_the_functionals_on_the_changes": {"margin": 0.1, "all methods": {"on_each_atom's_sign": {"agree": 4, "disagree": 0}, "on_each_pair's_order": {"agree": 4, "disagree": 0, "too_close_to_tell": 2}}, "r²SCAN against HSE06": {"on_each_atom's_sign": {"agree": 4, "disagree": 0}, "on_each_pair's_order": {"agree": 4, "disagree": 0, "too_close_to_tell": 2}, "mean_difference": 0.0, "mean_absolute_difference_as_percent_of_the_mean_size": 3.0, "mean_absolute_difference_in_changes_between_atoms_as_percent_of_their_mean_size": 4.5}, "PBEsol against HSE06": {"on_each_atom's_sign": {"agree": 4, "disagree": 0}, "on_each_pair's_order": {"agree": 4, "disagree": 0, "too_close_to_tell": 2}, "mean_difference": 0.0225, "mean_absolute_difference_as_percent_of_the_mean_size": 15.7, "mean_absolute_difference_in_changes_between_atoms_as_percent_of_their_mean_size": 16.8}}, "median minutes for one hole on 32 CPUs, with each functional starting from the last one's orbitals": {"PBEsol": 4.2, "r²SCAN": 7.3, "HSE06": 26.5}, "run_times": ["single points of the ground state in VASP, in PBEsol, then r²SCAN, then HSE06, 3 runs (240 to 241 atoms): 2,634 to 3,835 s each on 32 vCPUs (AMD EPYC, Intel Xeon).", "single points with a core hole in VASP, in PBEsol, then r²SCAN, then HSE06, 11 runs (240 to 241 atoms): 1,506 to 4,305 s each on 32 vCPUs (AMD EPYC, Intel Xeon)."]}